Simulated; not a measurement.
{"capacitor": "A film of wurtzite Ga₀.₆₇Sc₀.₃₃N (0001), 8 cation planes thick, at the polar bulk's lattice, between N-ended NbN(111) electrodes", "model": "It's a periodic stack at 0 K, which starts as one domain with abrupt, coherent interfaces, though the search may move their outermost anions. One slab of the electrode joins the film's top to the next image's bottom, which shorts the capacitor. The cell's area is 28.4 Å², each plane has 3 of the film's cations, and the electrodes are strained onto it. The alloy is one ordered arrangement, with the same composition in every layer, and its rarer cations in zigzag chains of neighbours across the film, so its gap can differ from a random alloy's. Unless a change is named, the film starts stoichiometric, in whole bilayers. Polarisation is counted from the flat, layered form's, so it points to the metal-polar face.", "method": "Plane-wave PAW DFT in VASP 6.6.1 at 520 eV, with 5 irreducible k-points, Gaussian smearing of 0.15 eV and no spin. For each face the learned potential PET-MAD proposed structures, from a basin-hopping search of the registry and the outermost atoms' places, at one orientation of the electrode. Where it found several low ones, they were ranked by three DFT steps each, in a film of 6 cation planes whose middle was held as in the bulk. The whole stack's atoms and its third cell vector were then relaxed in r²SCAN+rVV10, with PET-MAD proposing the steps. Every other method is a single point on that structure. A barrier is the distance from the Fermi level to the film's band edge, extrapolated to its outermost cations along the straight line of the electrostatic potential at its middle's atoms, whose slope is the field. In a polar (001) fluorite that line is fitted with a tail from each face, which falls to 31% a plane, so its field is the one that the middle would have without the faces' distortions. r²SCAN+rVV10's edges are those of a crystal that repeats the film's middle, on a Γ-centred mesh and without spin–orbit coupling. Each other method's edges are those, moved by its difference from r²SCAN+rVV10 in the bulk. r²SCAN+rVV10, PBEsol, LDA and RPBE, whose gaps are too small, are each self-consistent in the whole stack. The values with HSE06's edges keep r²SCAN+rVV10's potential and Fermi level in the stack. The polarisation is the Berry phase of the crystal that repeats the middle, and the displacement field adds the electrons' response to the film's field, by PBEsol's optical permittivity. A layer's offset is null where it lacks a fifth or more of the bulk's anions. A contact is a pair within 1.2 times the sum of its covalent radii, and isn't a bond where anions lie between two metals.", "known_errors": "These ideal interfaces miss our marks against measured ones, which are rough, oxidised and full of defects. Our 52 barriers with HSE06's edges are a mean of 0.6 eV (28%) off, counting three that we couldn't calculate as wholly wrong, and their changes between electrodes 0.47 eV (94%), with 71% of signs right. In GaN the Fermi level always came out too near the valence band, by up to 1.2 eV. In our own tests, HSE06 in the whole stack differed from its edges alone by a mean of 0.15 eV, and by up to 0.7 (25%). An electrode twice as thick moved two stacks' barriers by up to 0.07 eV (3%), and Quantum ESPRESSO matched VASP's PBEsol barriers to a mean of 0.01 eV (under 1%). The barriers' changes on switching also miss our mark. Eight are a mean of 0.7 eV (130%) from measured ones, which is worse than guessing no change. SrRuO₃'s screening length on BaTiO₃ is 2.1 and 3.4 times two measured ones. An electrode twice as thick moved two stacks' changes by 0.05 eV (14 and 10%). Faces of nearly the same energy can have very different barriers, and the search can miss a lower one. Between HfO₂, Hf₀.₅Zr₀.₅O₂ and ZrO₂ on one electrode, beyond the usual shift between those films, 30% of the barriers differed by over 0.25 eV (14% of their mean), and the worst by 2.5 eV, which can reverse the change on switching. So such a difference may come from the face that was found, and not from the film or electrode.", "doubts": ["The electrode is strained by up to 6.2%."], "the_film's_bulk": {"lattice": "stress-free", "atoms_in_its_cell": 12, "that_cell's_r²SCAN+rVV10_edges_A": [5.725, 5.725, 5.174], "angles_deg": [90.0, 90.0, 120.0], "gaps_eV": {"r²SCAN+rVV10": 3.49, "PBEsol": 3.05, "LDA": 3.09, "RPBE": 3.19, "HSE06": 4.32}, "the_polar_phase's_r²SCAN+rVV10_polarisation_across_the_film_uC_per_cm2": 114.9, "its_PBEsol_optical_permittivity": 6.32}, "the_electrodes": {"crystal": "rock-salt NbN", "face": "N-ended NbN(111)", "r²SCAN+rVV10_bulk_a_b_c_A": [4.403, 4.403, 4.403], "principal_strains_to_fit_the_film_percent": [6.2, 6.2], "atomic_planes": 7, "atoms_in_its_first_plane": {"N": 3}}, "on_switching": {"about": "The downward state is the upward one inverted. Each polarity has its own lowest interfaces, so these include any change in their bonding or registry, which a real electrode may not follow. The effective screening length is ε₀ times the barrier's change over the displacement field's, and is negative where that bonding outweighs the imperfect screening.", "either_electrode": {"electron_barrier_with_the_polarisation_pointing_away_less_towards_it_eV": {"the_methods_agree_in_sign": "yes"}}}, "polarised_upwards": {"outcome": "It stays polar, with 99% of the bulk's polarisation across its middle.", "between_the_outermost_cation_planes_A": 18.05, "barriers_at_the_bottom_and_top_eV": {"HSE06's edges on r²SCAN+rVV10's line-up": {"for_electrons": [2.31, 1.77], "for_holes": [1.99, 2.52]}, "r²SCAN+rVV10": {"for_electrons": [1.98, 1.45], "for_holes": [1.48, 2.01]}, "PBEsol": {"for_electrons": [1.73, 1.23], "for_holes": [1.29, 1.79]}, "LDA": {"for_electrons": [1.79, 1.28], "for_holes": [1.28, 1.79]}, "RPBE": {"for_electrons": [1.84, 1.32], "for_holes": [1.32, 1.84]}, "PBEsol_on_a_finer_k-mesh": {"for_electrons": [1.73, 1.21], "for_holes": [1.29, 1.81]}}, "r²SCAN+rVV10_in_the_middle": {"upward_polarisation_of_its_structure_at_no_field_uC_per_cm2": 113.9, "upward_displacement_field_uC_per_cm2": 112.2, "strain_across_the_film_percent": 0.2}, "r²SCAN+rVV10_cation_planes_from_the_bottom": {"height_A": [0.0, 2.54, 5.14, 7.73, 10.32, 12.91, 15.48, 18.05], "cations'_offset_above_their_layer's_anions_A": [0.5, 0.56, 0.58, 0.58, 0.58, 0.57, 0.56, 0.57], "that_offset_in_the_bulk_A": [0.58, 0.58, 0.58, 0.58, 0.58, 0.58, 0.58, 0.58], "states_at_the_Fermi_level_per_eV_and_cation": [0.002, 0.00018, 2.5e-05, 6.3e-06, 2.3e-05, 0.00013, 0.0013, 0.011], "cations'_mean_Bader_charge_e": [1.72, 1.71, 1.7, 1.7, 1.7, 1.7, 1.7, 1.72]}, "r²SCAN+rVV10_interfaces": {"bottom": {"outermost_cations_to_the_electrode's_first_plane_A": 2.94, "that_plane's_buckling_A": 0.24, "outermost_non-metals'_heights_beyond_those_cations_A": {"N": [0.08, 0.71, 0.72]}, "contacts_from_the_film_to_the_electrode": [{"pair": "N–Nb", "per_nm2": 7.0, "shortest_and_mean_A": [1.97, 1.97]}, {"pair": "Sc–N", "per_nm2": 3.5, "shortest_and_mean_A": [2.64, 2.64]}, {"pair": "Sc–Nb", "per_nm2": 7.0, "shortest_and_mean_A": [3.22, 3.22]}, {"pair": "Ga–Nb", "per_nm2": 14.1, "shortest_and_mean_A": [3.3, 3.33]}], "Bader_charge_of_the_electrode's_nearer_half_e_per_nm2": 1.4, "outermost_non-metals'_mean_Bader_charges_e": {"N": -1.62}, "search": "PET-MAD relaxed 192 structures, and DFT tried 3. In J/m² over the chosen one they had 0.00, 0.39, 0.29 in r²SCAN+rVV10, roughly, and 0.00, 0.21, 0.31 on PET-MAD."}, "top": {"outermost_cations_to_the_electrode's_first_plane_A": 2.01, "that_plane's_buckling_A": 0.03, "outermost_non-metals'_heights_beyond_those_cations_A": {"N": [-0.58, -0.57, -0.56]}, "contacts_from_the_film_to_the_electrode": [{"pair": "Ga–N", "per_nm2": 7.0, "shortest_and_mean_A": [1.97, 1.97]}, {"pair": "Sc–N", "per_nm2": 3.5, "shortest_and_mean_A": [2.1, 2.1]}, {"pair": "Ga–Nb", "per_nm2": 7.0, "shortest_and_mean_A": [3.37, 3.37]}, {"pair": "Sc–Nb", "per_nm2": 10.6, "shortest_and_mean_A": [3.61, 3.64]}], "Bader_charge_of_the_electrode's_nearer_half_e_per_nm2": -2.83, "outermost_non-metals'_mean_Bader_charges_e": {"N": -1.68}, "search": "Of 192 structures relaxed on PET-MAD, no other was distinct and low enough to try in DFT."}}, "r²SCAN+rVV10_structure": {"formula": "N36Sc8Ga16Nb9", "cell_A": [[5.725, 0.0, 0.0], [-2.862, 4.958, 0.0], [-0.851, -1.691, 29.88]], "atoms_x_y_z_A": "N 3.70 3.42 -5.38; N 0.71 4.93 -5.24; N 0.80 1.54 -5.22; Nb -1.10 4.94 -4.28; N 2.73 1.61 -3.02; N -0.14 3.33 -3.02; N 2.80 4.94 -2.78; Nb 1.78 3.26 -2.68; Nb 4.64 1.67 -2.68; N 1.77 3.13 -0.72; N 4.63 1.79 -0.71; Sc 2.82 4.94 -0.14; N -0.92 4.94 -0.08; Ga -0.05 3.28 0.07; Ga 2.82 1.64 0.07; N 0.06 3.12 1.98; N 2.93 1.80 1.98; N 2.67 4.94 1.99; Sc -0.96 4.94 2.37; Ga 4.73 1.65 2.62; Ga 1.87 3.28 2.62; N 4.68 1.73 4.56; N 1.81 3.20 4.56; N -0.90 4.94 4.57; Sc 2.81 4.94 5.12; Ga -0.04 3.28 5.15; Ga 2.82 1.65 5.15; N 0.04 3.20 7.11; N 2.90 1.73 7.11; N 2.76 4.95 7.25; Sc -0.92 4.95 7.73; Ga 4.74 1.67 7.74; Ga 1.88 3.26 7.74; N 1.81 3.20 9.69; N 4.68 1.74 9.70; N -0.90 4.95 9.85; Sc 2.78 4.95 10.30; Ga -0.02 3.26 10.33; Ga 2.84 1.68 10.33; N 0.06 3.19 12.28; N 2.92 1.75 12.28; N 2.76 4.95 12.45; Sc -0.90 4.95 12.87; Ga 4.75 1.69 12.93; Ga 1.88 3.25 12.93; N 4.67 1.76 14.87; N 1.81 3.17 14.87; N -0.87 4.94 15.01; Sc 2.78 4.95 15.38; Ga -0.01 3.26 15.53; Ga 2.85 1.68 15.53; N 2.73 4.95 17.47; N 0.05 3.19 17.49; N 2.91 1.76 17.49; Sc -0.97 4.95 17.98; Ga 4.76 1.64 18.08; Ga 1.89 3.31 18.09; N 1.94 3.29 20.05; N 4.73 1.68 20.05; N 1.92 0.04 20.08; Nb 2.98 1.85 20.93; Nb 0.15 0.02 21.14; Nb -0.04 3.43 21.18; N 3.77 3.26 22.25; N 0.88 1.71 22.27; N 0.99 4.96 22.28; Nb -1.02 4.93 23.38; Nb 4.85 1.34 23.62; Nb 1.55 3.26 23.64"}}, "notes_on_the_results": {"doubts": ["In this stack, the bottom electrode's plane 2, counted from the film, rearranged, with atoms 0.8 Å (rms) from its crystal's sites."]}, "run_times": ["r²SCAN+rVV10 relaxation of the film's bulk crystal in VASP (12 atoms): 2,626 s on 32 vCPUs (AMD EPYC).", "r²SCAN+rVV10, PBEsol, LDA, RPBE, TASK band edges of the film's bulk crystal in VASP (12 atoms): 239 s on 32 vCPUs (AMD EPYC).", "HSE06 band edges of the film's bulk crystal in VASP (12 atoms): 3,749 s on 32 vCPUs (AMD EPYC).", "r²SCAN+rVV10 Berry phases and PBEsol optical permittivity of the film's bulk crystal in VASP (12 atoms): 886 s on 32 vCPUs (AMD EPYC).", "r²SCAN+rVV10 relaxation of an electrode's bulk crystal in VASP (8 atoms): 891 s on 16 vCPUs (AMD EPYC).", "search for an interface's structure with the learned potential PET-MAD, 2 runs (45 atoms): 180 to 269 s each on 32 vCPUs (AMD EPYC, Intel Xeon).", "first relaxation of a capacitor with the learned potential PET-MAD, 4 runs (57 to 69 atoms): 15 to 18 s each on 8 vCPUs (AMD EPYC, Intel Xeon).", "r²SCAN+rVV10 relaxation of a capacitor in VASP, with steps from PET-MAD, 4 runs (57 to 69 atoms): 1,502 to 1,869 s each on 32 vCPUs (AMD EPYC).", "r²SCAN+rVV10 single point of a capacitor in VASP, with Bader charges by critic2 (69 atoms): 668 s on 32 vCPUs (Intel Xeon).", "PBEsol, LDA, RPBE single points of a capacitor in VASP (69 atoms): 437 s on 32 vCPUs (Intel Xeon).", "PBEsol single point of a capacitor in VASP (69 atoms): 437 s on 32 vCPUs (AMD EPYC).", "r²SCAN+rVV10 single point of a capacitor with spin in VASP (69 atoms): 1,031 s on 32 vCPUs (AMD EPYC).", "r²SCAN+rVV10 band edges and Berry phase of a crystal that repeats the film's middle in VASP (12 atoms): 123 s on 32 vCPUs (AMD EPYC)."]}